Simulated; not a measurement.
{"material": "amorphous SiO₂/largely crystalline HfO₂ with an oxide layer of La", "family": "dipole layers between amorphous silica and largely crystalline hafnia", "design": {"dopant": "La", "codopant": null, "share": 50}, "added_cations_1e14_per_cm2": {"La": 7.26}, "method": "Learned potentials made this structure. NEP89 quenched the two films, and PET-MAD relaxed them, and then, with every mass set to 25 u, melted the middle of the stack at 5000 K, held it at 3200 K for 4.5 ps, cooled it to 1400 K in 9 ps and then to 100 K, and relaxed it. r²SCAN at 500 eV (PAW, Γ point, dipole correction) then relaxed it for up to 12 steps, towards 0.12 eV/Å. Atoms tagged 0 stayed where the potentials put them, and those tagged 2 moved as one body. The undoped stacks' and crystalline oxides' values were calculated beforehand in the DFT code, with the same PAW files. A threshold shift is the vacuum step of a blank, which is the same stack with a layer of HfO₂, less this stack's.", "check_against_measurements": "This method missed its check: for six elements, differences between mean shifts were 0.32 V off, where 0.25 was allowed and predicting no change gives 0.44. That supports a large change's direction, and not its size. The other quantities are unchecked.", "limits": "There is no silicon channel, gate metal or fixed charge, and the layer was put at the interface by hand. The potentials have no explicit long-range electrostatics. PET-MAD's energies favour large dipoles more than r²SCAN's do, so it probably exaggerates differences between layers. The slab's free faces can set its gap. The melt's height is fixed by an assumed volume for each oxide, which the added thickness mostly repeats.", "note": "This is one small glass. Its step scatters from glass to glass by 0.6 to 1.2 V, depending on the layer, so only the mean of many is a prediction. A state's shares are as the DFT code divides it among the atoms, and another division would give other shares.", "zero_of_the_shifts": "The blank only adds HfO₂ to HfO₂, which should shift nothing, yet its vacuum step lies 0.26 ± 0.05 V from that of the stack with no layer, for an unknown cause. So the zero of these shifts is unsure by about that much, and those from the blank were mostly more negative than the measured ones.", "threshold_shift_of_all_cells_V": {"mean": -0.573, "standard_error": 0.06, "cells": 127, "mean_from_the_stack_with_no_layer": -0.309}, "r2SCAN": {"vacuum_step_hafnia_less_silica_eV": -1.75, "slab_gap_eV": 4.356, "highest_filled_state_shares": {"Si": 0.0, "O": 0.93, "Hf": 0.03, "La": 0.04}, "lowest_empty_state_shares": {"Si": 0.0, "O": 0.39, "Hf": 0.6, "La": 0.0}, "threshold_shift_V": -0.182, "largest_force_left_eV_per_angstrom": 0.107, "dopants": {"La": {"effective_coordination_number": 4.69, "oxygen_bond_angstrom": 2.404, "share_of_its_oxygens_on_Si": 0.61, "share_of_its_oxygens_on_Hf": 0.35}}, "Si_O_Si_bridges": 39, "oxygens_on_one_Si": 18, "O_O_bonds": 0}, "structure_from_the_learned_potentials": {"cell_angstrom": [10.5, 10.5, 30.0], "elements": "Si O O O O Si Si O O O Si O Si O O Si Si O Si Si O O O O O O O Si O O Si O O O O O O O Si O Si Si O O Si O Si O O O O Si O O O O Si O O O Si O O Si O O Si O O Si Si Si O Hf Hf O O O O O O O O Hf O Hf O O O O O Hf O Hf O Hf O O O O O Hf Hf O O Hf Hf O O O O O Hf Hf O O O O Hf Hf O O O O Hf Hf O O O O Hf Hf O O Hf Hf O Hf Hf O O O Hf O O O O O La La O O O La O La La O O La O O La La", "tags": "00000101101101110010101010110010110000110110010101101101111000011010010022122212111111222121212112212111221211122211112212211211122222211221221111111111111111111111", "positions_angstrom": [[2.89, 8.423, 6.066], [7.888, 6.806, 6.414], [8.286, 2.009, 7.392], [9.665, 8.575, 5.918], [4.387, 8.602, 5.49], [5.678, 2.474, 15.609], [6.776, 9.222, 8.947], [4.102, 3.342, 10.174], [1.246, 5.904, 17.09], [8.072, 8.752, 8.083], [7.698, 1.154, 13.832], [0.795, 2.751, 13.606], [1.938, 3.24, 7.133], [6.986, 10.466, 9.923], [3.577, 6.704, 11.712], [6.861, 7.204, 11.302], [1.843, 8.073, 8.607], [3.144, 2.26, 6.653], [4.963, 6.305, 12.471], [1.388, 6.0, 6.608], [6.13, 2.107, 10.878], [4.971, 0.527, 5.901], [0.895, 7.285, 11.975], [1.742, 9.541, 5.709], [8.453, 7.277, 11.562], [8.966, 5.626, 8.602], [8.349, 0.089, 14.83], [9.973, 3.041, 12.756], [0.643, 9.047, 8.066], [0.4, 2.81, 6.829], [0.307, 1.259, 10.47], [2.182, 4.626, 6.37], [2.813, 9.047, 12.591], [7.542, 0.384, 12.395], [7.006, 9.18, 5.656], [5.868, 2.868, 6.345], [1.496, 6.551, 8.139], [10.315, 5.756, 6.31], [2.395, 7.795, 11.646], [5.009, 10.422, 11.887], [8.16, 8.385, 6.489], [6.364, 0.563, 11.286], [8.852, 8.799, 17.039], [10.125, 0.452, 6.438], [8.85, 5.644, 6.979], [1.911, 1.731, 10.577], [0.329, 9.528, 6.528], [2.255, 8.284, 10.107], [4.987, 1.571, 8.404], [9.964, 2.486, 11.209], [6.41, 7.992, 9.958], [9.874, 1.693, 7.41], [0.041, 10.404, 11.265], [4.211, 3.115, 15.329], [2.157, 7.042, 5.63], [4.643, 9.459, 14.502], [3.998, 10.065, 13.138], [1.86, 4.277, 11.249], [8.692, 2.429, 13.648], [5.635, 9.435, 7.82], [4.702, 1.822, 6.812], [6.578, 3.609, 8.706], [3.113, 8.473, 7.683], [10.448, 4.927, 17.281], [9.55, 4.603, 12.609], [1.97, 3.516, 8.718], [2.465, 3.24, 10.199], [10.328, 1.296, 8.895], [8.047, 4.34, 6.515], [5.463, 2.703, 9.517], [7.188, 3.207, 7.237], [5.518, 9.542, 6.207], [3.524, 2.116, 22.682], [0.023, 0.645, 24.075], [2.153, 7.182, 18.502], [7.02, 2.115, 22.686], [5.269, 4.603, 24.452], [5.275, 7.044, 24.503], [5.316, 7.555, 17.072], [5.276, 9.852, 24.448], [2.019, 0.623, 20.122], [5.159, 5.916, 20.602], [8.802, 9.13, 20.551], [3.514, 9.823, 20.46], [3.58, 8.617, 18.873], [10.494, 4.843, 20.477], [0.021, 4.643, 22.495], [0.018, 7.366, 22.689], [0.029, 9.894, 22.491], [7.293, 1.29, 19.355], [1.776, 9.849, 24.446], [5.336, 7.393, 19.114], [3.521, 4.644, 22.496], [3.552, 4.669, 20.238], [0.022, 2.118, 22.689], [6.913, 4.737, 20.316], [3.82, 5.932, 18.482], [3.522, 7.364, 22.692], [8.77, 4.603, 24.45], [9.472, 6.431, 20.184], [7.026, 7.362, 22.683], [1.579, 2.227, 19.0], [0.079, 8.031, 16.296], [2.113, 8.22, 16.673], [1.776, 1.791, 24.498], [3.524, 0.645, 24.073], [5.554, 2.215, 18.874], [8.768, 7.047, 24.51], [9.856, 7.331, 14.619], [6.717, 3.716, 15.735], [8.73, 3.777, 20.819], [3.528, 9.889, 22.491], [7.022, 5.896, 24.079], [8.77, 3.233, 22.977], [5.321, 3.372, 20.827], [4.553, 5.37, 13.698], [0.309, 8.372, 18.707], [10.007, 3.883, 16.144], [7.021, 0.647, 24.077], [8.771, 8.483, 22.974], [5.301, 8.682, 20.864], [1.769, 4.599, 24.451], [8.776, 9.856, 24.442], [6.376, 3.966, 18.559], [8.66, 7.68, 18.821], [1.771, 8.48, 22.974], [5.922, 7.695, 12.618], [10.321, 0.892, 18.952], [6.857, 8.9, 18.789], [5.27, 1.796, 24.505], [5.271, 3.235, 22.977], [5.275, 8.481, 22.976], [1.766, 7.041, 24.504], [7.022, 9.892, 22.494], [0.017, 5.895, 24.08], [6.879, 10.165, 20.318], [1.701, 3.416, 20.816], [1.773, 3.233, 22.975], [3.519, 5.894, 24.082], [0.233, 3.942, 18.601], [8.77, 1.796, 24.504], [7.023, 4.64, 22.495], [0.23, 9.841, 20.189], [1.645, 1.537, 17.102], [5.526, 1.504, 16.924], [0.498, 9.893, 15.496], [6.864, 6.552, 15.185], [3.188, 0.87, 13.667], [8.513, 5.148, 14.765], [10.148, 5.598, 10.576], [3.483, 3.048, 18.891], [1.785, 8.678, 20.885], [7.129, 6.395, 19.107], [2.831, 10.299, 16.007], [6.215, 1.602, 14.308], [6.686, 8.715, 15.734], [5.05, 5.442, 16.144], [1.815, 5.889, 20.086], [4.97, 0.621, 20.07], [9.879, 1.14, 16.592], [9.329, 6.16, 17.342], [6.1, 5.717, 11.378], [2.991, 3.159, 13.343], [9.869, 8.904, 12.839]]}, "structure_after_r2SCAN": {"cell_angstrom": [10.5, 10.5, 30.0], "elements": "Si O O O O Si Si O O O Si O Si O O Si Si O Si Si O O O O O O O Si O O Si O O O O O O O Si O Si Si O O Si O Si O O O O Si O O O O Si O O O Si O O Si O O Si O O Si Si Si O Hf Hf O O O O O O O O Hf O Hf O O O O O Hf O Hf O Hf O O O O O Hf Hf O O Hf Hf O O O O O Hf Hf O O O O Hf Hf O O O O Hf Hf O O O O Hf Hf O O Hf Hf O Hf Hf O O O Hf O O O O O La La O O O La O La La O O La O O La La", "tags": "00000101101101110010101010110010110000110110010101101101111000011010010022122212111111222121212112212111221211122211112212211211122222211221221111111111111111111111", "positions_angstrom": [[2.89, 8.423, 6.066], [7.888, 6.806, 6.414], [8.286, 2.009, 7.392], [9.665, 8.575, 5.918], [4.387, 8.602, 5.49], [5.6, 2.574, 15.473], [6.776, 9.222, 8.947], [4.107, 3.341, 10.162], [1.257, 5.993, 16.919], [8.072, 8.752, 8.083], [7.581, 1.241, 13.771], [0.637, 2.546, 13.633], [1.938, 3.24, 7.133], [7.026, 10.468, 9.903], [3.522, 6.663, 11.541], [6.812, 7.162, 11.258], [1.843, 8.073, 8.607], [3.144, 2.26, 6.653], [4.885, 6.27, 12.336], [1.388, 6.0, 6.608], [6.157, 2.115, 10.86], [4.971, 0.527, 5.901], [0.889, 7.298, 11.945], [1.742, 9.541, 5.709], [8.396, 7.228, 11.573], [8.966, 5.626, 8.602], [8.244, 0.275, 14.856], [9.905, 3.008, 12.721], [0.643, 9.047, 8.066], [0.4, 2.81, 6.829], [0.318, 1.247, 10.451], [2.182, 4.626, 6.37], [2.869, 8.991, 12.588], [7.512, 0.368, 12.388], [7.006, 9.18, 5.656], [5.868, 2.868, 6.345], [1.496, 6.551, 8.139], [10.315, 5.756, 6.31], [2.386, 7.802, 11.603], [4.997, 10.404, 11.771], [8.16, 8.385, 6.489], [6.367, 0.567, 11.241], [8.866, 8.855, 16.89], [10.125, 0.452, 6.438], [8.85, 5.644, 6.979], [1.916, 1.712, 10.555], [0.329, 9.528, 6.528], [2.229, 8.362, 10.095], [4.987, 1.571, 8.404], [9.941, 2.448, 11.186], [6.398, 7.983, 9.927], [9.874, 1.693, 7.41], [0.069, 10.372, 11.205], [4.118, 3.202, 15.281], [2.157, 7.042, 5.63], [4.709, 9.546, 14.422], [4.023, 10.076, 13.048], [1.858, 4.224, 11.265], [8.531, 2.535, 13.533], [5.635, 9.435, 7.82], [4.702, 1.822, 6.812], [6.578, 3.609, 8.706], [3.113, 8.473, 7.683], [10.458, 5.021, 17.1], [9.636, 4.599, 12.58], [1.97, 3.516, 8.718], [2.476, 3.216, 10.19], [10.328, 1.296, 8.895], [8.047, 4.34, 6.515], [5.467, 2.707, 9.511], [7.188, 3.207, 7.237], [5.518, 9.542, 6.207], [3.549, 2.236, 22.48], [0.048, 0.766, 23.873], [2.159, 7.282, 18.341], [7.044, 2.236, 22.484], [5.293, 4.723, 24.25], [5.299, 7.164, 24.301], [5.222, 7.684, 16.924], [5.3, 9.973, 24.246], [2.044, 0.734, 19.91], [5.18, 6.017, 20.422], [8.821, 9.24, 20.349], [3.528, 9.942, 20.267], [3.571, 8.737, 18.689], [10.504, 4.935, 20.281], [0.045, 4.764, 22.293], [0.043, 7.487, 22.488], [0.053, 10.015, 22.289], [7.327, 1.405, 19.196], [1.801, 9.97, 24.244], [5.334, 7.502, 18.948], [3.546, 4.764, 22.294], [3.568, 4.769, 20.05], [0.046, 2.238, 22.487], [6.957, 4.861, 20.115], [3.815, 6.029, 18.333], [3.546, 7.485, 22.49], [8.794, 4.723, 24.248], [9.437, 6.504, 20.037], [7.05, 7.483, 22.482], [1.61, 2.334, 18.792], [0.09, 8.124, 16.146], [2.128, 8.289, 16.509], [1.8, 1.912, 24.296], [3.549, 0.766, 23.871], [5.591, 2.332, 18.704], [8.792, 7.168, 24.308], [9.828, 7.374, 14.511], [6.637, 3.814, 15.571], [8.752, 3.854, 20.632], [3.552, 10.01, 22.289], [7.047, 6.017, 23.877], [8.795, 3.353, 22.775], [5.357, 3.484, 20.63], [4.443, 5.376, 13.581], [0.322, 8.452, 18.531], [10.017, 3.991, 15.948], [7.045, 0.768, 23.876], [8.796, 8.603, 22.772], [5.314, 8.795, 20.671], [1.794, 4.72, 24.249], [8.8, 9.976, 24.241], [6.451, 4.062, 18.378], [8.666, 7.774, 18.66], [1.796, 8.601, 22.772], [5.821, 7.659, 12.52], [10.372, 0.992, 18.706], [6.857, 9.012, 18.574], [5.294, 1.916, 24.303], [5.295, 3.355, 22.775], [5.299, 8.601, 22.774], [1.79, 7.162, 24.302], [7.047, 10.013, 22.292], [0.042, 6.016, 23.878], [6.897, 10.27, 20.11], [1.721, 3.511, 20.618], [1.797, 3.354, 22.773], [3.543, 6.015, 23.88], [0.247, 4.025, 18.405], [8.794, 1.916, 24.302], [7.047, 4.761, 22.294], [0.25, 9.96, 19.967], [1.736, 1.661, 16.898], [5.516, 1.581, 16.775], [0.492, 9.946, 15.298], [6.816, 6.664, 15.076], [3.189, 0.878, 13.554], [8.445, 5.253, 14.622], [10.156, 5.594, 10.55], [3.522, 3.154, 18.711], [1.8, 8.797, 20.688], [7.119, 6.517, 18.908], [2.878, 10.337, 15.882], [6.078, 1.707, 14.148], [6.706, 8.833, 15.713], [4.984, 5.571, 15.973], [1.814, 5.988, 19.92], [4.989, 0.716, 19.844], [9.976, 1.353, 16.288], [9.331, 6.224, 17.212], [6.058, 5.67, 11.296], [2.829, 3.171, 13.364], [9.834, 8.935, 12.761]]}, "run_times": ["melt and quench of 2 cells with the learned potential PET-MAD, 64 runs (164 atoms): 2,375 to 5,383 s each on 4 vCPUs (AMD EPYC, Intel Xeon).", "r²SCAN relaxation, 128 runs (164 atoms): 133 to 978 s each on 16 vCPUs (AMD EPYC, Intel Xeon).", "HSE06 single point, 4 runs (164 atoms): 462 to 799 s each on 16 vCPUs (AMD EPYC, Intel Xeon)."]}